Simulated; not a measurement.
{"reaction": "SnH3(SiH3) → SnH2(SiH3) + H", "what": "Loss of H from trihydrido(silyl)tin as a radical, in the gas", "ligands": {"SiH3": "silyl"}, "about": "Each species is calculated as one uncharged molecule in vacuum, in its lowest form found, whatever its form in a real solid, liquid or vapour. Molecules are chosen to fill series, and some have never been made.", "series": ["Loss of H from MH3(SiH3) as a radical, in the gas", "Loss of X from Sn(SiH3)X3 as a radical, in the gas", "Loss of H from SnH3Z as a radical, in the gas"], "method": {"program": "The DFT code, in Gaussian basis sets, with all electrons and scalar relativity (X2C).", "structures": "Shapes, conformers and spins were searched with the learned potential OrbMol-v2. The lowest few of each spin were then relaxed in PBE0-D3(BJ), which also gave the harmonic vibrations. That used x2c-TZVPPall on C and H, and the energies' basis on other atoms.", "energies": "Single points on those structures, each with a search for lower electronic states, in x2c-TZVPPall (quadruple zeta from K on) with added diffuse functions, and with no counterpoise correction. Open shells are unrestricted, and so is a singlet where that lowers it. Each species has the spin that is lowest in ωB97M-V, which is the main method. ωB97M(2) is a double hybrid.", "CCSD(T)": "On restricted Hartree–Fock orbitals, in x2c-TZVPPall, plus MP2's change on going to x2c-QZVPPall with added diffuse functions. Hf to Hg instead have cc-pwCVTZ-PP and cc-pwCVQZ-PP, with core potentials. The valence is correlated, with any shells just under it, and the rest is frozen. It isn't extrapolated to a complete basis.", "thermal_terms": "An ideal gas at 1 bar, of rigid rotors with PBE0-D3(BJ)'s unscaled harmonic vibrations. The entropy of modes under about 100 cm⁻¹ is damped by Grimme's formula. Only one conformer counts, so entropies and free energies of floppy molecules are rough. All the methods share these terms, and the spin–orbit shift.", "charges_and_bond_orders": "Intrinsic charges and spin populations come from the DFT code's own form of intrinsic atomic orbitals, and bond orders are Wiberg–Mayer indices in similar orbitals.", "spin_orbit_coupling": "Its shift is that of self-consistent two-component PBE0, in a triple-zeta basis with spin–orbit core potentials on heavy atoms. A light degenerate radical has its first-order lowering instead, and a free F, Cl or Br atom has its hydride's shift plus that lowering (an atom's from the DFT code's built-in PBE atom)."}, "check_against_measurements": "On 36 measured main-group bond enthalpies (nearly all to H, halogens or alkyls, and none of them to Ga or In), ωB97M-V is off by a mean of 10 kJ/mol (3.1%), and passes the marks that were set beforehand. Its changes between like molecules are 18% off, and 40 of the 40 clear ones have the right sign. The other methods' mean errors are PBE0-D3(BJ) 4.7% on 39, r²SCAN-D4 5.4% on 39, ωB97M(2) 3.3%, CCSD(T) 3.3% on 38. Cases that the two ωB97M functionals were probably fitted to don't count for those.", "check_of_the_search": "Of 139 random reactions that were searched again, with 2.5 times the effort and other random starts, 0 of 263 species and 2 of 32 saddles came out over 4 kJ/mol lower. The largest fall in a barrier was 41 kJ/mol (13%). The reaction enthalpies moved by a mean of 0.1 kJ/mol (0.04%). That leaves out 1 whose repeat hadn't ended.", "products_less_reactants": {"enthalpy_at_298_K_kJ_per_mol": {"ωB97M-V": 309.3, "PBE0-D3(BJ)": 298.3, "r²SCAN-D4": 298.7, "ωB97M(2)": 311.7, "CCSD(T)": 311.2}, "agreement": "The 5 values agree on its sign. They span 13 kJ/mol, or 4% of ωB97M-V's.", "its_parts_kJ_per_mol": {"ωB97M-V electronic energy": 324.9, "spin–orbit shift": -0.3, "PBE0-D3(BJ) zero-point energy": -20.8, "heating to 298 K": 5.6}, "PBE0-D3(BJ)_entropy_at_298_K_J_per_mol_K": 126, "ωB97M-V_Gibbs_energy_at_1_bar_kJ_per_mol": {"298 K": 272, "500 K": 246, "700 K": 219}, "D3(BJ)_dispersion's_part_of_PBE0's_value_kJ_per_mol": 1.1}, "the_broken_bond_in_PBE0-D3(BJ)": {"ligand": "H", "distances_Å": {"Sn–H": 1.709}, "bond_order": 0.96, "relaxed_force_constant_N_per_m": 217, "ligand's_intrinsic_charge_e": -0.13, "ligand's_Bader_charge_e": -0.34, "electronic_energy_to_part_the_unrelaxed_fragments_kJ_per_mol": 313, "their_relaxation_afterwards_kJ_per_mol": {"the rest": 0, "the ligand": 0}}, "ceilings_on_the_rate": {"method": "A rough ceiling, as no path was searched: the equilibrium constant, times the rate at which the two products would rejoin if every collision of hard spheres 5 Å across did so, and at most kT/h. A barrier to rejoining, a change of spin or the need to line up makes the real rate lower, perhaps by powers of ten. It's the forward rate alone, in the high-pressure limit, so a small molecule at a reactor's pressure can be far slower, and a surface far faster. The rates aren't checked against measurements, and an error of 10 kJ/mol changes one 8-fold at 300 °C. The methods share their entropies, whose error can be tenfold too, and isn't in the spread.", "200 °C": {"log10_of_the_rate_per_s": {"ωB97M-V": -17.0, "PBE0-D3(BJ)": -15.7, "r²SCAN-D4": -15.8, "ωB97M(2)": -17.2, "CCSD(T)": -17.2}, "spread_across_methods_in_powers_of_ten": 1.5, "in_ωB97M-V": {"set_by": "the products' parting", "ΔH_kJ_per_mol": 311, "log10_of_the_prefactor_of_exp(−ΔH/RT)_per_s": 17.4}}, "300 °C": {"log10_of_the_rate_per_s": {"ωB97M-V": -11.0, "PBE0-D3(BJ)": -10.0, "r²SCAN-D4": -10.0, "ωB97M(2)": -11.2, "CCSD(T)": -11.2}, "spread_across_methods_in_powers_of_ten": 1.2, "in_ωB97M-V": {"set_by": "the products' parting", "ΔH_kJ_per_mol": 312, "log10_of_the_prefactor_of_exp(−ΔH/RT)_per_s": 17.4}}, "400 °C": {"log10_of_the_rate_per_s": {"ωB97M-V": -6.8, "PBE0-D3(BJ)": -5.9, "r²SCAN-D4": -6.0, "ωB97M(2)": -7.0, "CCSD(T)": -6.9}, "spread_across_methods_in_powers_of_ten": 1.0, "in_ωB97M-V": {"set_by": "the products' parting", "ΔH_kJ_per_mol": 313, "log10_of_the_prefactor_of_exp(−ΔH/RT)_per_s": 17.5}}}, "species": [{"species": "SnH3(SiH3)", "name": "trihydrido(silyl)tin", "formula": "H6SiSn", "spin": "singlet", "starts_relaxed": {"by the learned potential": 16, "by DFT, until clearly higher": 4}, "in_PBE0-D3(BJ)": {"bonds_to_the_centre": [{"ligand": "H", "count": 3, "distances_Å": {"Sn–H": 1.709}, "bond_order": 0.96, "relaxed_force_constant_N_per_m": 217, "ligand's_intrinsic_charge_e": -0.13}, {"ligand": "SiH3", "count": 1, "distances_Å": {"Sn–Si": 2.561}, "bond_order": 0.99, "relaxed_force_constant_N_per_m": 139, "ligand's_intrinsic_charge_e": -0.04}], "angles_degrees": {"H–Sn–H": [108], "H–Sn–Si": [111]}, "centre's_charge_e": {"intrinsic": 0.43, "Bader": 1.07}, "dipole_moment_D": 0.25, "highest_filled_level_eV": -8.0, "orbital_gap_eV": 7.64, "zero_point_energy_kJ_per_mol": 116.2, "entropy_at_298_K_J_per_mol_K": 306, "strongest_harmonic_infrared_bands_[cm⁻¹,km/mol]": [[666, 337], [730, 85], [862, 206], [1934, 434], [2224, 168]], "atoms_Å": "Sn 0.000 0.000 0.000; H -0.602 1.439 -0.699; H 0.334 0.305 1.649; H 1.468 -0.399 -0.778; Si -1.699 -1.902 -0.242; H -1.157 -3.151 0.353; H -2.964 -1.552 0.454; H -1.995 -2.145 -1.677"}}, {"species": "SnH2(SiH3)", "name": "dihydrido(silyl)tin", "formula": "H5SiSn", "spin": "doublet", "⟨S²⟩_in_ωB97M-V": 0.752, "starts_relaxed": {"by the learned potential": 24, "by DFT, until clearly higher": 4}, "in_PBE0-D3(BJ)": {"bonds_to_the_centre": [{"ligand": "H", "count": 2, "distances_Å": {"Sn–H": 1.719}, "bond_order": 0.96, "relaxed_force_constant_N_per_m": 205, "ligand's_intrinsic_charge_e": -0.12}, {"ligand": "SiH3", "count": 1, "distances_Å": {"Sn–Si": 2.567}, "bond_order": 1.0, "relaxed_force_constant_N_per_m": 128, "ligand's_intrinsic_charge_e": -0.03}], "angles_degrees": {"H–Sn–H": [108], "H–Sn–Si": [112, 113]}, "centre's_charge_e": {"intrinsic": 0.27, "Bader": 0.69}, "centre's_intrinsic_spin_population": 0.92, "dipole_moment_D": 0.31, "highest_filled_level_eV": -5.95, "orbital_gap_eV": 2.89, "zero_point_energy_kJ_per_mol": 95.5, "entropy_at_298_K_J_per_mol_K": 316, "strongest_harmonic_infrared_bands_[cm⁻¹,km/mol]": [[692, 179], [854, 279], [1871, 146], [1892, 204], [2228, 79]], "atoms_Å": "Sn 0.000 0.000 0.000; H -0.751 1.520 -0.288; H 0.263 -0.141 1.693; Si 2.158 -0.300 -1.358; H 1.838 -0.200 -2.804; H 2.721 -1.646 -1.080; H 3.183 0.726 -1.023"}}, {"species": "H", "name": "hydrogen atom", "formula": "H", "smiles": "[H]", "spin": "doublet", "⟨S²⟩_in_ωB97M-V": 0.75}], "run_times": ["search over shapes, conformers and spins, with the learned potential OrbMol-v2, 2 runs (7 to 8 atoms): 26 to 27 s each on 4 vCPUs (AMD EPYC).", "PBE0-D3(BJ) relaxations and vibrations, in the DFT code, 3 runs (1 to 8 atoms): 4 to 280 s each on 4 vCPUs (AMD EPYC, Intel Xeon).", "single points in four functionals, with PBE0's charges and bond orders, in the DFT code, 3 runs (1 to 8 atoms): 7 to 48 s each on 4 vCPUs (AMD EPYC, Intel Xeon).", "PBE0 single points without and with spin–orbit coupling, in the DFT code, 3 runs (1 to 8 atoms): 3 to 22 s each on 4 vCPUs (AMD EPYC).", "CCSD(T) in a triple-zeta basis, and MP2 in a quadruple-zeta one, in the DFT code, 2 runs (7 to 8 atoms): 13 to 24 s each on 8 vCPUs (AMD EPYC).", "CCSD(T) in a triple-zeta basis, and MP2 in a quadruple-zeta one, in the DFT code (1 atoms): 2 s on 4 vCPUs (AMD EPYC).", "PBE0-D3(BJ) single points of the two unrelaxed fragments, in the DFT code (7 atoms): 6 s on 4 vCPUs (AMD EPYC)."]}